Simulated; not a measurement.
{"material": "amorphous Si₃₈Al₃₇P₂₅ oxide", "family": "silicate glasses and oxynitrides", "design": {"base": "Si", "second": "P", "second_percent": 25, "third": "Al", "third_percent": 37, "fourth": null, "fourth_percent": 0, "nitrogen": 0}, "nominal_atomic_percent": {"Al": 12.59, "O": 65.99, "P": 8.5, "Si": 12.93}, "method": "The learned potential PET-MAD-S 1.6 cooled 6 melts of about 101 atoms (starting temperature 4000 to 4300 K) at 87 to 94 K/ps, with its pressure corrected to DFT's, to 45% of their starting temperature, and then to 300 K in a few ps. r²SCAN+rVV10 then relaxed each glass's atoms and volume at 0 K. Springs kept the hot anions from pairing. So fast a quench leaves more disorder than a real glass has, and the composition may really crystallise or unmix. VASP then calculated the cells in r²SCAN+rVV10 at one k-point, without spin. A cell counts as relaxed if no force is over 0.15 eV/Å. A learned potential proposes how the ions follow a strain or a field, and directions in which it slides are pinned. That can leave one cell's modulus a fifth too high. The moduli are Voigt's averages, an upper bound. Neighbours are counted within 1.32 times the cation's usual distance to its three nearest anions, and their means are over the cations. The mean bond length averages each kind of bond's median. The formation energy is from the elements' crystals and molecules, whose runs had their own cutoff and k-meshes, with no correction. The electrons' responses are plain r²SCAN's. The spectrum is of independent electrons on a finer mesh, with the empty bands raised by HSE06's shift. Tauc's line is fitted where α is 30,000 to 200,000 per cm, and no gap is given where it ends well below the cells' lowest transitions. The index is at 633 nm, from ε∞ in a finite field, with that spectrum's dispersion.", "check_against_measurements": {"summary": "Against measurements on dense films and bulk glasses of oxides and oxynitrides, this method's mean error, and its root-mean-square error in a change, were: density 1% low and 5% (45 cases); Young's modulus 18% low and 21% (29 cases); index 1% high and 3% (34 cases); dielectric constant κ 3% low and 37% (76 cases); Tauc gap 13% low and 23% (31 cases, and 1 with no value). Over amorphous materials of all sorts, they were 1% high and 2% for 50 bond lengths, and 1% high and 13% for 53 coordination numbers. No formation energy or thermal conductivity was compared.", "properties": {"density": {"bar": "met", "least_change_taken_as_resolved": "12%"}, "Young's modulus": {"bar": "missed, with an error in a change of 21% (23% among films), against a bar of 11% and 64% for predicting no change", "least_change_taken_as_resolved": "26%"}, "refractive index": {"bar": "missed, with an error in a change of 4.1% among films, against a bar of 3.5% and 19% for predicting no change", "least_change_taken_as_resolved": "7%"}, "dielectric constant κ": {"bar": "missed, with an error in a change of 37% (45% among films), against a bar of 15% and 90% for predicting no change", "least_change_taken_as_resolved": "57%"}, "Tauc gap": {"bar": "missed, with an error in a change of 23%, against a bar of 9% and 39% for predicting no change", "least_change_taken_as_resolved": "26%"}, "mean bond length": {"bar": "missed, with an error in a change of 2.7% among films, against a bar of 2% and 22% for predicting no change", "least_change_taken_as_resolved": "4%"}, "mean coordination number": {"bar": "missed, with an error in a change of 13% (15% among films), against a bar of 10% and 69% for predicting no change", "least_change_taken_as_resolved": "17%"}}}, "density_g_per_cm3": {"mean": 2.472, "standard_error": 0.045, "cells": 6}, "youngs_modulus_gpa": {"mean": 70.551, "standard_error": 4.476, "cells": 6}, "refractive_index": {"mean": 1.5, "standard_error": 0.007, "cells": 4}, "static_dielectric_constant": {"mean": 4.509, "standard_error": 0.182, "cells": 4}, "tauc_gap_ev": {"mean": 7.147, "standard_error": 0.061, "cells": 4}, "mean_coordination": {"mean": 4.073, "standard_error": 0.029, "cells": 6}, "mean_bond_length_angstrom": {"mean": 1.652, "standard_error": 0.003, "cells": 6}, "formation_energy_ev_per_atom": {"mean": -2.886, "standard_error": 0.005, "cells": 6}, "reuss_lower_bound_on_youngs_modulus_gpa": 62.304, "neighbours": {"Al": {"O": {"number": 4.184, "median_distance_angstrom": 1.765}}, "O": {"Al": {"number": 0.795, "median_distance_angstrom": 1.765}, "P": {"number": 0.52, "median_distance_angstrom": 1.526}, "Si": {"number": 0.782, "median_distance_angstrom": 1.62}}, "P": {"O": {"number": 4.0, "median_distance_angstrom": 1.526}}, "Si": {"O": {"number": 4.013, "median_distance_angstrom": 1.62}}}, "spectrum": {"note": "Near and below the gap it includes the defect states that so fast a quench leaves.", "photon_energy_ev": [6.1, 6.6, 7.1, 7.6, 8.1, 8.6, 9.1, 9.6, 10.1], "epsilon_2": [0.001, 0.003, 0.021, 0.066, 0.138, 0.274, 0.441, 0.674, 0.961]}, "notes_on_the_results": {"remarks": ["HSE06's highest filled and lowest empty levels at Γ, which may be a defect's, lie 5.61, 5.92, 6.22, 6.41 eV apart in the cells. It puts the six levels on each side of the gap 1.16 eV further apart, on average, than r²SCAN does.", "Tauc's line is fitted to the cells' mean r²SCAN spectrum of independent electrons, raised by that much, where α is 30,000 to 200,000 cm⁻¹. α first reaches 10,000 cm⁻¹ at 7.45 eV and 100,000 cm⁻¹ at 8.95 eV.", "The cells' own indices are 1.498, 1.482, 1.514, 1.508, and those cells' mean density is 2.413 g/cm³."]}, "run_times": ["melt and quench on the learned potential PET-MAD-S 1.6 (with VASP's single points, to correct its pressure), 6 runs (97 to 103 atoms): 3,075 to 7,934 s each on 4 vCPUs (AMD EPYC, Intel Xeon).", "r²SCAN+rVV10 relaxation in VASP, 6 runs (97 to 103 atoms): 216 to 667 s each on 16 vCPUs (AMD EPYC, Intel Xeon).", "r²SCAN response to a field in VASP, 4 runs (97 to 103 atoms): 1,053 to 1,901 s each on 16 vCPUs (AMD EPYC, Intel Xeon).", "r²SCAN response to a field in VASP (again, by damped steps, as the Born charges had missed their sum rule), 2 runs (97 to 103 atoms): 2,292 to 2,867 s each on 16 vCPUs (AMD EPYC).", "r²SCAN+rVV10 force constants in VASP, 4 runs (97 to 103 atoms): 536 to 964 s each on 16 vCPUs (AMD EPYC, Intel Xeon).", "r²SCAN+rVV10 elastic constants in VASP, 6 runs (97 to 103 atoms): 563 to 1,062 s each on 16 vCPUs (AMD EPYC, Intel Xeon).", "HSE06 levels in VASP, 4 runs (97 to 103 atoms): 108 to 225 s each on 16 vCPUs (AMD EPYC, Intel Xeon).", "r²SCAN optical spectrum in VASP, 4 runs (97 to 103 atoms): 337 to 659 s each on 16 vCPUs (AMD EPYC)."]}